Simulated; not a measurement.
{"formula": "BaAlBO4", "space_group": "Cm", "property": "piezoelectric response", "method": {"name": "r²SCAN, from the Berry phases and stresses of strained cells, the Born charges and the vibrations at Γ, at 0 K", "program": "dft", "known_error": "In our tests of r²SCAN on three crystals like wurtzite, d₃₃ was 2 to 20% from the measured one, and a soft crystal's coefficients, or those whose electrons' and atoms' parts largely cancel, can be much further off."}, "notes": ["The coefficients are the independent ones of one domain, in Voigt's notation, with x along a and y in the plane of a and b. e is for a held strain, and d for a free crystal. Both change sign in the inverted crystal.", "The remaining notes are on the crystal's structure and ground state.", "The gap in r²SCAN is typically 20 to 30% too narrow, by our tests."], "structure": {"cell": {"a": 8.806, "b": 5.204, "c": 5.036, "beta": 124.73}, "sites": [["Ba", "2a", 0, 0, 0], ["Al", "2a", 0.4825, 0, 0.4853], ["B", "2a", 0.7306, 0, 0.2335], ["O", "2a", 0.5665, 0, 0.2445], ["O", "2a", 0.6664, 0, 0.8917], ["O", "4b", 0.3439, 0.2695, 0.3984]], "relaxed_in": "r²SCAN", "starting_structure": "a calculated one, made by putting other elements into a structure from the Materials Project or the Crystallography Open Database and relaxing it with the learned potential PET-OMat"}, "values": {"largest_longitudinal_e_C_per_m2": null, "largest_longitudinal_d_pC_per_N": null, "largest_shear_d_pC_per_N": null, "size_of_hydrostatic_d_pC_per_N": null, "largest_longitudinal_g_mV_m_per_N": null, "largest_thickness_coupling_k2_percent": null, "largest_shear_thickness_coupling_k2_percent": null, "largest_clamped_film_e31f_C_per_m2": null, "largest_harvesting_figure_GPa": null, "e_C_per_m2": null, "d_pC_per_N": null}, "ground_state": {"method": "r²SCAN", "program": "dft", "energy_above_hull_meV_per_atom": 26, "magnetic_order": "none"}, "notes_on_the_results": {"notes": ["No reliable coefficients were found. With the atoms free, the lowest eigenvalue of the elastic constants, which counts a shear's constant twice, is −85.8 GPa, and still −32.0 GPa with the vibrations and strains stiffened by their likely error, so in this method the structure is mechanically unstable. The lowest eigenvalue belongs to a strain in the proportions ε₄ = 0.7, ε₆ = 1, with x along a and y in the plane of a and b. What the strained cells gave in r²SCAN follows. Those numbers are for a cell that is held in this shape, and don't count as results. Elastic constants, with the atoms free and no field: C₁₁ = 186, C₁₂ = 70.3, C₁₃ = 47.1, C₂₂ = 262, C₂₃ = 69.2, C₃₃ = 190, C₄₄ = 22.3, C₅₅ = 56.9, C₆₆ = −10.1, C₁₅ = 5.3, C₂₅ = 11.5, C₃₅ = 17.0 and C₄₆ = −46.2 GPa. Piezoelectric stress coefficients, with x along a and y in the plane of a and b: e₁₁ = −0.35, e₁₂ = −0.79, e₁₃ = 0.07, e₁₅ = −0.35, e₂₄ = 1.23, e₂₆ = 1.41, e₃₁ = −0.35, e₃₂ = −0.17, e₃₃ = 0.14 and e₃₅ = 0.35 C/m²."]}, "run_times": {"this_property": ["r²SCAN DFPT Γ-point phonons, permittivity and Born charges with their ground state (7 atoms, 105 k-points, further k-points of its own for the field's response): 9 s on 16 vCPUs (AMD EPYC).", "r²SCAN single point with Berry-phase polarisation, 9 runs (7 atoms, 5×5×5 k-mesh): 5 to 13 s each on 4 vCPUs, summing to 77 s.", "Together these used 7.5 vCPU-minutes."]}}